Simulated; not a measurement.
{"formula": "Ni(BF4)F", "space_group": "C2/c", "property": "refractive index and optical absorption", "method": {"name": "r²SCAN+U by independent particles, moved to HSE06's gap, without excitons, local fields, phonons or spin–orbit coupling", "program": "dft", "known_error": "We have no test on magnets, and in our tests on 54 other crystals with direct gaps over 1.2 eV, it missed the refractive index measured below the gap by 3% on average."}, "notes": ["In a magnet one shift for all transitions is crude, and those within an ion's own shell, which colour many such crystals, are missing.", "The onsets share the error of HSE06's gap. In our tests on 44 magnetic insulators of 3d metals, HSE06 missed the measured gap, mostly an edge of absorption, by 0.7 eV on average, and was usually too wide.", "Coordinates of k are in the reciprocal axes of the conventional cell.", "The remaining notes are on the crystal's structure and ground state.", "In our tests on five chlorides and bromides, the gap in r²SCAN with a U was up to 1.5 eV too narrow. We have tested no fluoride, whose gap may be several eV too narrow.", "r²SCAN+U can choose the wrong magnetic order, or give one to a crystal that really has none."], "caution": "Some of these results are doubtful; see the notes after them.", "values": {"refractive_index_at_long_wavelengths": 1.41, "electronic_permittivity": 2.0, "refractive_index_at_589_nm": 1.42, "refractive_index_at_589_nm_by_polarisation": {"along b": 1.41, "perpendicular to the bc plane": 1.41, "along c": 1.44}, "birefringence_at_long_wavelengths": 0.026, "birefringence_at_589_nm": 0.028, "abbe_number": 97, "onset_of_direct_absorption_at_1_per_μm_eV": 6.42, "onset_above_band_gap_eV": 0.61, "onset_of_direct_absorption_at_10_per_μm_eV": 7.31, "direct_absorption_at_589_nm_per_μm": 0, "efficiency_of_an_ideal_solar_cell_0.5_μm_thick_by_direct_absorption_percent": 0.0}, "structure": {"cell": {"a": 7.348, "b": 7.046, "c": 7.194, "beta": 119.56}, "sites": [["Ni", "4a", 0, 0, 0], ["B", "4e", 0, 0.3945, 0.25], ["F", "4e", 0, 0.9109, 0.25], ["F", "8f", 0.0101, 0.2806, 0.4151], ["F", "8f", 0.177, 0.4895, 0.8315]], "relaxed_in": "r²SCAN+U (U = 2.4 eV on Ni)", "starting_structure": "a calculated one from the Alexandria database"}, "ground_state": {"method": "r²SCAN+U", "program": "dft", "energy_above_hull_meV_per_atom": 0, "magnetic_order": "antiferromagnetic"}, "notes_on_the_results": {"notes": ["Every transition is moved up by 1.25 eV, which makes the least direct gap 5.81 eV, as in HSE06. That is also its band gap.", "The transition across r²SCAN+U's least direct gap, at the zone-boundary point k = (0, 1, 0), is forbidden or nearly so: its Kane energy 2|p|²/m is under 0.01 eV. No transition at that point up to 3.0 eV higher has a mean Kane energy of 1 eV.", "Direct absorption that is under 1 per μm, but can still matter in a thick piece, begins at the least direct gap of 5.81 eV.", "Some polarisation reaches 1 per μm at 5.86 eV, but from 5.91 to 6.34 eV none does, and only at 6.83 eV do they all. The first polarisation lies perpendicular to the bc plane and the last along b, 90° apart. In between, the strongest absorption falls back to 0.19 per μm, at 6.24 eV.", "Up to 13 eV, the mean ε₂, smoothed, has a peak of 0.61 at 7.4 eV.", "A weaker band lies below the main absorption, and the onset at 1 per μm may be either's."]}, "run_times": {"this_property": ["HSE06 single point with band energies (14 atoms, 32 k-points, bands at 2 k-points, spin-polarised): 22 s on 16 vCPUs (AMD EPYC).", "r²SCAN+U single point with independent-particle optics, 2 runs (14 atoms, 243 k-points, spin-polarised): 53 s (1 k-point for the optics, 35 empty bands) and 9.0 min (48 empty bands) on 16 vCPUs (AMD EPYC).", "Together these used 2.7 vCPU-hours."]}}